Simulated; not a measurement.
{"formula": "Ca6CuAu3", "space_group": "P2_1/m", "property": "orbital make-up of the electronic states", "method": {"name": "r²SCAN, with Löwdin's projections of the states", "program": "our DFT code", "known_error": "In our tests on 61 crystals, our DFT code and VASP agreed within 0.05 eV on a centre and 1 point on a share nine times in ten, but another choice of orbitals often changes a share by 10 to 60% of itself, and typically moves a centre by 0.1 eV, or by 0.3 for an early metal's d and 0.7 for a metal's p."}, "notes": ["Our DFT code projects the states on free atoms' orbitals, made orthogonal by Löwdin's method, and our own script averages over energy, so counts and shares are approximate.", "A shell's centre is the mean energy of the middle 80% of its filled states, over all its element's atoms, and its marks are the means around their 10% and 90% points. Its count includes its share of the bonds, so a formally empty shell has one too.", "Energies are from the Fermi level, and states are counted down to −12 eV. A shell may have gaps between its marks, so its centre is a mean and needn't be a level. Weight in a distant band can pull a mark far out, and the centre too.", "Densities of states are of both spins, and are converged to about 5%, except beside narrow peaks and in dips. Those at the Fermi level are averaged over about 0.1 eV, so beside a steep edge they take in its tail.", "The empty d shell of Ca is projected on for the shares, and not for the counts.", "The d shell of Ca is wide enough to take in part of the neighbours' states, so its weight at the Fermi level can be too high.", "These states are calculated without spin–orbit coupling, which would split Au 5d."], "caution": "Some of these results are doubtful; see the notes after them.", "structure": {"cell": {"a": 10.879, "b": 4.275, "c": 13.161, "beta": 110.8}, "sites": [["Ca", "2e", 0.0244, 0.25, 0.3884], ["Ca", "2e", 0.0722, 0.25, 0.9073], ["Ca", "2e", 0.3994, 0.25, 0.5779], ["Ca", "2e", 0.6565, 0.25, 0.9], ["Ca", "2e", 0.6606, 0.25, 0.2041], ["Ca", "2e", 0.7472, 0.25, 0.6742], ["Cu", "2e", 0.4141, 0.25, 0.2806], ["Au", "2e", 0.1514, 0.25, 0.16], ["Au", "2e", 0.3976, 0.25, 0.9633], ["Au", "2e", 0.8021, 0.25, 0.465]], "relaxed_in": "r²SCAN", "starting_structure": "a calculated one from the Alexandria database"}, "values": {"filled_shells": {"Cu 3d": {"electrons_per_atom": 9.9, "centre_eV": -2.85, "lower_mark_eV": -3.1, "upper_mark_eV": -2.6}, "Au 5d": {"electrons_per_atom": 9.9, "centre_eV": -4.9, "lower_mark_eV": -5.3, "upper_mark_eV": -4.3}}, "states_at_the_fermi_level_per_eV_per_atom": 0.67, "mean_states_per_eV_per_atom_in_ranges_from_the_fermi_level": {"−1.5 to 0 eV": 0.44, "−0.3 to 0 eV": 0.55, "0 to 0.3 eV": 0.63, "0 to 1.5 eV": 0.85}, "shares_at_the_fermi_level_percent": {"Ca 3d": 50, "Au 5d": 2, "Cu 3d": 1, "the rest": 47}, "states_at_the_fermi_level_per_eV_per_atom_of_its_element": {"Ca 3d": 0.56, "Cu 3d": 0.062, "Au 5d": 0.037}}, "ground_state": {"method": "r²SCAN", "program": "our DFT code", "energy_above_hull_meV_per_atom": 85, "magnetic_order": "none"}, "notes_on_the_results": {"notes": ["Within 1.5 eV of the Fermi level the density of states, per eV and atom and averaged over about 0.1 eV, is highest (1.16) at +1.15 eV. Within 1.5 eV of the Fermi level it is lowest (0.33) at −0.85 eV.", "The rest of the states lies in shells that aren't named, such as most elements' outer s, or in no orbital, as between the atoms. At the Fermi level it is so large that the named shells are a poor description. Most metals' empty p shells aren't projected on, so their neighbours' counts and shares take in part of that weight."]}, "run_times": {"this_property": ["Our DFT code, r²SCAN single point with density of states, 2 runs (20 atoms, 96 k-points, 630-point k-mesh for the density of states): 2.6 to 2.7 min each on 16 vCPUs (Intel Xeon).", "Of these, the runs added for the analysis of the shells (methods run: r²SCAN) used 43 vCPU-minutes.", "Of these, the runs added for the analysis of the Fermi level (methods run: r²SCAN) used 42 vCPU-minutes.", "A calculation may also rest on runs that weren't added for it."]}}